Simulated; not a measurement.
{"formula": "CrMn2Pt", "space_group": "I4/mmm", "property": "relaxed structure and formation energy", "method": {"name": "r²SCAN", "program": "dft", "known_error": "On magnetic metals in our tests, it missed measured formation enthalpies by 0.08 eV per atom and volumes by 2% on average. Its competing phases and elements may have used any of our builds. Put on one zero, their energies agreed within 0.13 meV per atom in nine of ten, but about one magnetic run in fifty ended in another state."}, "notes": ["A learned potential took the relaxation's first steps, and DFT finished it. No distortion of lower symmetry was looked for, except any that an order of spins or orbitals brings, so the crystal may be unstable against one.", "The values with spin–orbit coupling rest on a further run, with no atom moved and the spins started along c. All the others leave it out.", "The hull is built from a list of measured and predicted phases of these elements, in the same method. Most of those were relaxed by a learned potential and then loosely by DFT, which in a few left the potential's cell as it was.", "In our tests the cohesive energies of 22 transition metals missed by 0.4 eV per atom on average, and a compound carries its elements' errors in proportion.", "The states at the Fermi level are averaged over about 0.1 eV.", "The formation energy is relative to antiferromagnetic bcc Cr, antiferromagnetic δ-Mn (lower in r²SCAN than its usual form) and fcc Pt.", "Our list of phases has no other structure of this formula, so none was compared.", "r²SCAN puts the magnetic metals Cr, Fe and Co too low in energy beside many of their compounds, so one that has been made can seem unstable, most of all where that element is among its competing phases. In our tests, the formation energies of CoSb, Co₂P, Zr₂Co, HfCo₂, FeGe, FeSi and Cr₃Si lay about 0.1 to 0.2 eV per atom above measured ones, but those of Pt's alloys with Cr or Fe (CrPt₃, FePt, FePt₃ and Fe₃Pt) lay about as far below.", "r²SCAN can give a metal moments that are too large, or that the real one lacks, and can choose the wrong order.", "r²SCAN's large moments on Mn made several metals' volumes over 5% too large in our tests."], "values": {"formation_energy_eV_per_atom": -0.443, "energy_above_hull_meV_per_atom": 0, "cohesive_energy_eV_per_atom": 4.35, "band_gap_eV": 0.0, "states_at_fermi_level_per_eV_per_atom": 0.41, "unenhanced_sommerfeld_coefficient_mJ_per_K2_per_mol_of_atoms": 0.97, "density_g_per_cm3": 10.13, "volume_Å3_per_atom": 14.63, "magnetic_order": "ferrimagnetic", "kind_of_order_is_decided_in_this_method": true, "net_moment_μB_per_formula_unit": 4.47, "formation_energy_with_spin_orbit_eV_per_atom": -0.436, "band_gap_with_spin_orbit_eV": 0.0, "states_at_fermi_level_with_spin_orbit_per_eV_per_atom": 0.42, "dimensions_of_bonding": 3, "is_polar": false, "nearest_neighbours_Å": {"Cr–Mn": 2.71, "Mn–Pt": 2.71}, "neighbours": {"Cr": "8 Mn at 2.71 Å and 4 Pt at 2.84 Å [cuboctahedron]", "Mn": "4 Cr at 2.71 Å, 4 Pt at 2.71 Å and 4 Mn at 2.84 Å [cuboctahedron]", "Pt": "8 Mn at 2.71 Å and 4 Cr at 2.84 Å [cuboctahedron]"}, "lowest_mixture_of_other_formulas": [{"formula": "Mn3Pt", "space_group": "I4/mmm", "share_of_atoms": 0.5, "formation_energy_eV_per_atom": -0.479, "structure_is_by_analogy": true}, {"formula": "MnPt", "space_group": "P4/mmm", "share_of_atoms": 0.25, "formation_energy_eV_per_atom": -0.76, "structure_is_from": "the Materials Project"}, {"formula": "Cr", "share_of_atoms": 0.25}], "energy_above_that_mixture_meV_per_atom": -13}, "structure": {"cell": {"a": 4.016, "c": 7.256}, "sites": [["Cr", "2a", 0, 0, 0], ["Mn", "4d", 0, 0.5, 0.25], ["Pt", "2b", 0, 0, 0.5]], "relaxed_in": "r²SCAN", "before_relaxation": {"source": "a calculated one from the Alexandria database", "space_group": "I4/mmm", "cell": {"a": 3.944, "c": 7.213}, "sites": [["Cr", "2a", 0, 0, 0], ["Mn", "4d", 0, 0.5, 0.25], ["Pt", "2b", 0, 0, 0.5]]}}, "run_times": {"relaxation_and_ground_state": ["The learned potential PET-OMat, first guess at the structure, which DFT may not use (4 atoms): 11 s on 4 vCPUs (Intel Xeon).", "r²SCAN single point, 9 runs (spin-polarised): from 4 s (4 atoms, 200 k-points) to 13 s (8 atoms, 432 k-points, light settings) on 4 vCPUs (AMD EPYC), summing to 58 s.", "r²SCAN single point, 4 runs (8 atoms, spin-polarised): from 9 s (500 k-points, light settings) to 23 s (756 k-points) on 16 vCPUs (Intel Xeon), summing to 62 s.", "r²SCAN relaxation (4 atoms, 800 k-points, spin-polarised, 6 steps): 1.7 min on 4 vCPUs (AMD EPYC).", "r²SCAN relaxation, 3 runs (spin-polarised): from 15 s (8 atoms, 320 k-points, 6 steps) to 24 s (8 atoms, 756 k-points, 5 steps) on 16 vCPUs (Intel Xeon), summing to 55 s.", "r²SCAN single point with band energies (4 atoms, 3,456 k-points, bands at 301 k-points, spin-polarised): 13 s on 16 vCPUs (Intel Xeon).", "r²SCAN single point with density of states (4 atoms, 14×14×14 k-mesh, spin-polarised): 12 s on 16 vCPUs (Intel Xeon).", "r²SCAN+SOC single point with density of states (4 atoms, 14×14×14 k-mesh): 27 s on 16 vCPUs (Intel Xeon).", "Together these used 57 vCPU-minutes."]}}